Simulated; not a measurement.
{"material": "amorphous SiO₂/largely crystalline HfO₂ with an oxide layer of 50% Gd and 50% Ho", "family": "dipole layers between amorphous silica and largely crystalline hafnia", "design": {"dopant": "Ho", "codopant": "Gd", "share": 50}, "added_cations_1e14_per_cm2": {"Gd": 3.63, "Ho": 3.63}, "method": "Learned potentials made this structure. NEP89 quenched the two films, and PET-MAD relaxed them, and then, with every mass set to 25 u, melted the middle of the stack at 5000 K, held it at 3200 K for 4.5 ps, cooled it to 1400 K in 9 ps and then to 100 K, and relaxed it. r²SCAN in VASP at 420 eV (PAW, Γ point, dipole correction) then relaxed it for up to 12 steps, towards 0.12 eV/Å. Atoms tagged 0 stayed where the potentials put them, and those tagged 2 moved as one body. A threshold shift is the vacuum step of a blank, which is the same stack with a layer of HfO₂, less this stack's. The learned potential is poor for open 4f shells, so it melted Y in place of Gd, and only the DFT relaxation tells the two apart. There Gd is trivalent, with its 4f electrons held in the core, so their levels are left out of the gap. The learned potential is poor for open 4f shells, so it melted Y in place of Ho, and only the DFT relaxation tells the two apart. There Ho is trivalent, with its 4f electrons held in the core, so their levels are left out of the gap. Our DFT code has no PAW file of Eu, Gd or Yb with 4f in the core, so VASP calculated these cells. The undoped ones are our DFT code's.", "check_against_measurements": "This method missed its check: for six elements, differences between mean shifts were 0.32 V off, where 0.25 was allowed and predicting no change gives 0.44. That supports a large change's direction, and not its size. The other quantities are unchecked. Measured with Gd alone, in other stacks: about −0.35 V from a cap of unknown dose, though +0.11 V without the gate's silicon overlayer (Caraveo-Frescas et al., Applied Physics Letters, 2012). No measured shift was compared for Ho.", "limits": "There is no silicon channel, gate metal or fixed charge, and the layer was put at the interface by hand. The potentials have no explicit long-range electrostatics. PET-MAD's energies favour large dipoles more than r²SCAN's do, so it probably exaggerates differences between layers. The slab's free faces can set its gap. The melt's height is fixed by an assumed volume for each oxide, which the added thickness mostly repeats.", "note": "This is one small glass. Its step scatters from glass to glass by 0.6 to 1.2 V, depending on the layer, so only the mean of many is a prediction. A state's shares are of its weight inside VASP's PAW spheres, and another division would give other shares.", "caution": "Some of these results are doubtful; see the notes after them.", "zero_of_the_shifts": "The blank only adds HfO₂ to HfO₂, which should shift nothing, yet its vacuum step lies 0.26 ± 0.05 V from that of the stack with no layer, for an unknown cause. So the zero of these shifts is unsure by about that much, and those from the blank were mostly more negative than the measured ones.", "threshold_shift_of_all_cells_V": {"mean": -0.358, "standard_error": 0.07, "cells": 127, "mean_from_the_stack_with_no_layer": -0.099}, "r2SCAN": {"vacuum_step_hafnia_less_silica_eV": -1.352, "slab_gap_eV": 3.975, "highest_filled_state_shares": {"Si": 0.01, "O": 0.92, "Hf": 0.0, "Gd": 0.01, "Ho": 0.06}, "lowest_empty_state_shares": {"Si": 0.0, "O": 0.13, "Hf": 0.87, "Gd": 0.0, "Ho": 0.0}, "threshold_shift_V": -0.953, "largest_force_left_eV_per_angstrom": 0.17, "dopants": {"Gd": {"effective_coordination_number": 5.45, "oxygen_bond_angstrom": 2.305, "share_of_its_oxygens_on_Si": 0.43, "share_of_its_oxygens_on_Hf": 0.57}, "Ho": {"effective_coordination_number": 4.64, "oxygen_bond_angstrom": 2.197, "share_of_its_oxygens_on_Si": 0.56, "share_of_its_oxygens_on_Hf": 0.44}}, "Si_O_Si_bridges": 40, "oxygens_on_one_Si": 16, "O_O_bonds": 0}, "structure_from_the_learned_potentials": {"cell_angstrom": [10.5, 10.5, 29.0], "elements": "Si O Si Si Si O O Si O O Si O O O O O Si O Si O O O O Si O Si Si O O O O Si O O O Si Si Si O O O Si Si Si Si O Si O O O O O O Si O O Si O O O O O O O O O Si O O Si O O Hf Hf O O O O Hf O Hf O O O O O O O Hf O O O O Hf Hf O O O Hf Hf O O Hf Hf O O O Hf O O O O O O O Hf Hf O Hf O O O O O O O O Hf O Hf O Hf Hf O O Hf O Hf O Hf O Hf Hf O O O O Gd Gd O O Ho Ho Ho Gd O Gd O O Ho O O O O", "tags": "00010100000110000111010101100011010000111011011010101100001101001110101121222121112211121121222212212221221122112221221111221112121121122122111111111111111111111111", "positions_angstrom": [[4.517, 4.554, 6.085], [3.075, 4.313, 6.778], [4.161, 9.939, 6.102], [7.182, 5.419, 12.933], [8.043, 7.101, 6.168], [4.094, 0.761, 10.188], [4.951, 3.144, 5.429], [3.866, 0.668, 8.583], [1.1, 3.578, 8.445], [8.564, 9.489, 8.534], [5.426, 1.963, 6.446], [8.864, 8.43, 18.195], [0.179, 4.643, 12.634], [9.339, 2.092, 8.173], [1.422, 2.11, 6.338], [8.844, 5.83, 5.571], [1.598, 0.598, 6.919], [0.387, 8.497, 12.613], [3.417, 0.663, 11.713], [4.318, 10.365, 12.736], [9.036, 8.365, 6.23], [5.786, 4.543, 13.22], [6.899, 2.22, 7.011], [7.64, 9.832, 14.357], [2.257, 0.732, 8.397], [6.703, 8.317, 11.816], [8.318, 1.263, 12.437], [7.51, 6.721, 7.665], [4.508, 1.939, 7.8], [8.569, 0.456, 6.276], [1.484, 2.582, 14.663], [8.834, 9.744, 10.136], [5.689, 4.797, 7.192], [5.575, 6.056, 9.476], [2.621, 10.382, 5.883], [6.006, 6.187, 7.964], [9.541, 4.578, 6.287], [8.461, 1.982, 6.792], [6.687, 9.077, 13.289], [5.404, 8.658, 10.984], [8.419, 0.657, 10.912], [9.264, 9.726, 7.066], [4.387, 5.404, 13.383], [2.917, 2.753, 13.907], [1.624, 3.633, 6.892], [1.996, 10.378, 11.469], [1.079, 9.076, 11.245], [5.227, 0.574, 5.631], [6.683, 6.744, 12.192], [0.638, 4.596, 6.028], [3.676, 6.184, 12.158], [5.017, 7.252, 7.243], [1.918, 7.758, 10.766], [5.35, 6.508, 16.083], [9.304, 4.631, 7.92], [4.519, 5.859, 5.094], [5.155, 7.275, 5.617], [0.322, 10.137, 7.111], [6.817, 0.173, 15.47], [4.825, 6.53, 14.478], [6.736, 7.377, 5.233], [8.083, 4.568, 11.91], [4.384, 8.617, 5.196], [4.37, 9.854, 7.742], [10.422, 9.532, 10.228], [9.852, 3.551, 10.352], [9.526, 3.861, 11.864], [8.979, 3.137, 5.77], [8.847, 0.123, 13.528], [10.008, 3.449, 8.805], [3.063, 2.144, 12.392], [9.431, 2.454, 12.687], [3.741, 2.86, 22.386], [1.803, 6.624, 19.828], [8.984, 1.449, 21.9], [3.743, 1.488, 23.86], [1.994, 3.978, 22.083], [6.059, 2.581, 17.776], [0.242, 2.864, 22.381], [7.235, 2.672, 20.323], [5.666, 1.59, 19.495], [0.038, 6.095, 14.78], [5.49, 1.45, 21.9], [3.739, 6.748, 23.831], [5.088, 10.304, 18.815], [0.179, 7.988, 20.137], [7.616, 0.524, 18.945], [1.996, 9.235, 22.072], [5.711, 6.681, 19.824], [6.624, 7.55, 16.013], [7.242, 4.308, 23.904], [10.476, 0.298, 19.502], [3.738, 4.306, 23.906], [0.245, 8.118, 22.352], [5.49, 5.456, 23.47], [8.99, 3.975, 22.089], [8.627, 8.85, 15.169], [3.748, 9.544, 23.89], [8.995, 0.194, 23.478], [1.939, 1.296, 19.772], [5.49, 3.976, 22.094], [0.244, 4.308, 23.899], [7.244, 8.115, 22.356], [1.652, 6.61, 16.203], [0.241, 6.748, 23.824], [5.487, 6.703, 21.878], [1.873, 7.708, 18.062], [0.304, 9.258, 18.193], [5.499, 9.233, 22.075], [1.994, 6.708, 21.874], [10.477, 5.55, 19.573], [7.127, 5.395, 19.323], [7.239, 1.49, 23.861], [0.246, 9.546, 23.89], [0.244, 1.489, 23.851], [8.987, 1.694, 19.736], [3.746, 8.116, 22.354], [7.239, 6.748, 23.832], [7.439, 4.069, 17.596], [3.716, 7.603, 20.108], [0.973, 4.716, 16.649], [1.819, 2.294, 18.054], [8.986, 6.704, 21.874], [7.248, 9.545, 23.895], [0.124, 7.901, 16.394], [3.779, 2.189, 20.144], [0.446, 0.005, 16.646], [1.993, 5.456, 23.462], [3.867, 6.955, 16.719], [7.239, 2.862, 22.387], [0.414, 2.718, 20.274], [8.755, 6.907, 15.754], [8.991, 5.456, 23.465], [7.241, 7.833, 20.296], [5.628, 7.845, 18.281], [5.497, 0.194, 23.479], [1.998, 1.452, 21.898], [8.874, 6.788, 19.435], [8.994, 9.233, 22.073], [1.997, 0.194, 23.476], [9.215, 3.164, 18.329], [0.745, 3.96, 18.513], [3.806, 8.782, 18.129], [8.112, 3.364, 15.774], [6.927, 1.752, 13.023], [2.424, 4.956, 19.094], [2.214, 10.31, 14.53], [6.939, 9.494, 17.572], [6.26, 2.335, 14.999], [4.037, 2.184, 14.952], [2.327, 10.129, 18.697], [4.074, 7.271, 10.283], [3.953, 9.063, 14.351], [0.332, 9.436, 14.66], [2.456, 0.99, 16.31], [8.058, 8.612, 10.99], [1.368, 6.498, 12.769], [8.014, 5.731, 14.269], [5.892, 5.074, 16.576], [10.196, 3.899, 14.891], [4.027, 9.77, 16.421], [2.23, 7.518, 14.505], [8.719, 5.852, 17.426], [3.172, 4.413, 13.856]]}, "structure_after_r2SCAN": {"cell_angstrom": [10.5, 10.5, 29.0], "elements": "Si O Si Si Si O O Si O O Si O O O O O Si O Si O O O O Si O Si Si O O O O Si O O O Si Si Si O O O Si Si Si Si O Si O O O O O O Si O O Si O O O O O O O O O Si O O Si O O Hf Hf O O O O Hf O Hf O O O O O O O Hf O O O O Hf Hf O O O Hf Hf O O Hf Hf O O O Hf O O O O O O O Hf Hf O Hf O O O O O O O O Hf O Hf O Hf Hf O O Hf O Hf O Hf O Hf Hf O O O O Gd Gd O O Ho Ho Ho Gd O Gd O O Ho O O O O", "tags": "00010100000110000111010101100011010000111011011010101100001101001110101121222121112211121121222212212221221122112221221111221112121121122122111111111111111111111111", "positions_angstrom": [[4.517, 4.554, 6.085], [3.075, 4.313, 6.778], [4.161, 9.939, 6.102], [7.348, 5.235, 12.975], [8.043, 7.101, 6.168], [4.129, 0.7, 10.18], [4.951, 3.144, 5.429], [3.866, 0.668, 8.583], [1.1, 3.578, 8.445], [8.564, 9.489, 8.534], [5.426, 1.963, 6.446], [9.104, 8.134, 18.167], [0.334, 4.425, 12.673], [9.339, 2.092, 8.173], [1.422, 2.11, 6.338], [8.844, 5.83, 5.571], [1.598, 0.598, 6.919], [0.507, 8.339, 12.607], [3.491, 0.53, 11.712], [4.412, 10.192, 12.687], [9.036, 8.365, 6.23], [5.939, 4.366, 13.232], [6.899, 2.22, 7.011], [7.833, 9.626, 14.361], [2.257, 0.732, 8.397], [6.872, 8.125, 11.83], [8.497, 1.06, 12.445], [7.51, 6.721, 7.665], [4.508, 1.939, 7.8], [8.569, 0.456, 6.276], [1.632, 2.391, 14.688], [8.94, 9.6, 10.121], [5.689, 4.797, 7.192], [5.628, 5.997, 9.477], [2.621, 10.382, 5.883], [6.006, 6.187, 7.964], [9.541, 4.578, 6.287], [8.461, 1.982, 6.792], [6.859, 8.869, 13.311], [5.554, 8.485, 11.037], [8.563, 0.496, 10.912], [9.264, 9.726, 7.066], [4.547, 5.235, 13.397], [3.052, 2.588, 13.928], [1.624, 3.633, 6.892], [2.065, 10.254, 11.453], [1.172, 8.932, 11.232], [5.227, 0.574, 5.631], [6.89, 6.551, 12.192], [0.638, 4.596, 6.028], [3.849, 6.047, 12.182], [5.017, 7.252, 7.243], [2.049, 7.636, 10.766], [5.572, 6.24, 16.088], [9.304, 4.631, 7.92], [4.519, 5.859, 5.094], [5.155, 7.275, 5.617], [0.322, 10.137, 7.111], [7.012, -0.012, 15.456], [5.023, 6.348, 14.489], [6.736, 7.377, 5.233], [8.226, 4.326, 11.991], [4.384, 8.617, 5.196], [4.37, 9.854, 7.742], [10.526, 9.335, 10.172], [9.929, 3.48, 10.356], [9.678, 3.654, 11.899], [8.979, 3.137, 5.77], [9.03, -0.101, 13.513], [10.008, 3.449, 8.805], [3.155, 2.003, 12.404], [9.639, 2.219, 12.66], [3.984, 2.512, 22.33], [2.042, 6.341, 19.776], [9.227, 1.101, 21.845], [3.986, 1.14, 23.804], [2.236, 3.63, 22.028], [6.303, 2.32, 17.755], [0.485, 2.516, 22.325], [7.481, 2.384, 20.283], [5.916, 1.305, 19.457], [0.242, 5.898, 14.784], [5.732, 1.102, 21.844], [3.982, 6.4, 23.775], [5.307, 10.051, 18.736], [0.423, 7.693, 20.102], [7.846, 0.255, 18.942], [2.239, 8.887, 22.016], [5.946, 6.401, 19.778], [6.864, 7.26, 16.037], [7.484, 3.961, 23.848], [10.717, 0.022, 19.465], [3.981, 3.958, 23.85], [0.487, 7.77, 22.296], [5.732, 5.108, 23.414], [9.233, 3.627, 22.033], [8.809, 8.651, 15.207], [3.99, 9.196, 23.834], [9.237, -0.154, 23.422], [2.169, 1.016, 19.73], [5.732, 3.628, 22.038], [0.486, 3.96, 23.843], [7.487, 7.767, 22.3], [1.862, 6.37, 16.183], [0.483, 6.4, 23.768], [5.73, 6.355, 21.822], [2.101, 7.444, 18.028], [0.538, 8.984, 18.173], [5.741, 8.885, 22.019], [2.236, 6.36, 21.818], [10.716, 5.278, 19.531], [7.352, 5.12, 19.267], [7.481, 1.142, 23.806], [0.488, 9.198, 23.834], [0.486, 1.141, 23.795], [9.229, 1.413, 19.703], [3.988, 7.768, 22.298], [7.481, 6.4, 23.777], [7.691, 3.805, 17.58], [3.95, 7.309, 20.065], [1.17, 4.495, 16.641], [2.045, 2.044, 18.047], [9.228, 6.356, 21.819], [7.491, 9.197, 23.839], [0.344, 7.669, 16.384], [4.021, 1.886, 20.112], [0.649, -0.257, 16.644], [2.236, 5.108, 23.407], [4.083, 6.648, 16.741], [7.482, 2.514, 22.331], [0.647, 2.428, 20.234], [8.96, 6.703, 15.787], [9.234, 5.108, 23.409], [7.483, 7.52, 20.255], [5.847, 7.581, 18.259], [5.739, -0.154, 23.423], [2.24, 1.104, 21.843], [9.11, 6.502, 19.398], [9.236, 8.885, 22.017], [2.24, -0.154, 23.42], [9.446, 2.886, 18.3], [0.969, 3.692, 18.484], [4.037, 8.507, 18.087], [8.357, 3.156, 15.761], [7.115, 1.562, 13.033], [2.647, 4.673, 19.054], [2.389, 10.068, 14.496], [7.168, 9.249, 17.519], [6.43, 2.172, 15.006], [4.188, 1.993, 14.938], [2.566, 9.868, 18.639], [4.175, 7.169, 10.348], [4.107, 8.844, 14.275], [0.524, 9.195, 14.676], [2.686, 0.728, 16.312], [8.204, 8.444, 10.978], [1.512, 6.314, 12.746], [8.2, 5.552, 14.295], [6.117, 4.783, 16.528], [10.391, 3.72, 14.906], [4.239, 9.442, 16.355], [2.418, 7.318, 14.502], [8.963, 5.574, 17.403], [3.325, 4.251, 13.872]]}, "notes_on_the_results": {"known_limit": "Where our DFT code holds a lanthanide's 4f shell in the core, it uses pslibrary's PAW files with an added f projector. That projector was set by agreement with VASP, so a repeat in VASP isn't wholly independent. "}, "run_times": ["melt and quench of 2 cells with the learned potential PET-MAD, 64 runs (164 atoms): 2,110 to 5,670 s each on 4 vCPUs (AMD EPYC, Intel Xeon).", "r²SCAN relaxation in VASP, 128 runs (164 atoms): 1,532 to 10,243 s each on 16 vCPUs (AMD EPYC, Intel Xeon).", "HSE06 single point in VASP, 4 runs (164 atoms): 1,679 to 2,540 s each on 16 vCPUs (AMD EPYC, Intel Xeon)."]}